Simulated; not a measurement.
{"formula": "Ca7ZrN6", "space_group": "Ibam", "property": "electric field gradients and quadrupole couplings", "method": {"name": "r²SCAN", "program": "dft", "known_error": "In our tests on 74 crystals, 83 quadrupole couplings of various elements lay typically 10% from the measured ones, and within 25% four times in five, though small ones can be far off."}, "notes": ["The gradients are for atoms at rest. Vzz is the tensor's principal value of largest size. A coupling is the size of eQVzz/h, for the isotope's tabulated quadrupole moment Q (Stone, IAEA, INDC(NDS)-0833, 2021). A site's number counts its element's sites in the structure's order.", "The remaining notes are on the crystal's structure and ground state.", "The gap in r²SCAN is typically 20 to 30% too narrow, by our tests."], "caution": "Some of these results are doubtful; see the notes after them.", "values": {"sites": {"Ca1": {"Vzz_1e21_V_per_m2": -5.86, "asymmetry": 0.44, "isotope": "43Ca", "quadrupole_coupling_size_MHz": 5.78, "highest_NQR_line_MHz": 1.22}, "Ca2": {"Vzz_1e21_V_per_m2": 5.42, "asymmetry": 0.66, "isotope": "43Ca", "quadrupole_coupling_size_MHz": 5.35, "highest_NQR_line_MHz": 1.09}, "Ca3": {"Vzz_1e21_V_per_m2": -4.47, "asymmetry": 0.31, "isotope": "43Ca", "quadrupole_coupling_size_MHz": 4.41, "highest_NQR_line_MHz": 0.935}, "Zr": {"Vzz_1e21_V_per_m2": 9.96, "asymmetry": 0.08, "isotope": "91Zr", "quadrupole_coupling_size_MHz": 42.4, "highest_NQR_line_MHz": 12.7}, "N1": {"Vzz_1e21_V_per_m2": 0.81, "asymmetry": 0.97, "isotope": "14N", "quadrupole_coupling_size_MHz": 0.398, "highest_NQR_line_MHz": 0.395}, "N2": {"Vzz_1e21_V_per_m2": -3.51, "asymmetry": 0.89, "Vzz_axis": "towards a neighbouring Zr", "isotope": "14N", "quadrupole_coupling_size_MHz": 1.74, "highest_NQR_line_MHz": 1.69}}}, "structure": {"cell": {"a": 6.361, "b": 11.737, "c": 12.959}, "sites": [["Ca", "4a", 0, 0, 0.25], ["Ca", "8j", 0.2173, 0.0431, 0], ["Ca", "16k", 0.1125, 0.2724, 0.1217], ["Zr", "4b", 0.5, 0, 0.25], ["N", "8j", 0.1218, 0.8433, 0], ["N", "16k", 0.2003, 0.3914, 0.3286]], "relaxed_in": "r²SCAN", "starting_structure": "a calculated one from the Materials Project"}, "ground_state": {"method": "r²SCAN", "program": "dft", "energy_above_hull_meV_per_atom": 58, "magnetic_order": "none"}, "notes_on_the_results": {"notes": ["By Löwdin's projections, N1's p orbital along the axis of Vzz holds 1.43 electrons, and the two across it 1.45 each on average; N2's p orbital along the axis of Vzz holds 1.47 electrons, and the two across it 1.42 each on average. These counts move charge from anions to cations, so they compare only between sites with like neighbours, and to about 0.03 electron. In our tests an imbalance of under 0.2 electron followed the gradient poorly.", "Where the asymmetry is near 1, Vzz's sign and axis say little."]}, "run_times": {"this_property": ["r²SCAN single point with electric field gradients (28 atoms, 96 k-points): 10 s on 16 vCPUs (AMD EPYC).", "r²SCAN single point (28 atoms, 96 k-points): 15 s on 16 vCPUs (AMD EPYC).", "Together these used 6.7 vCPU-minutes."]}}